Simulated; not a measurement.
{"formula": "Mg2Ag5Zn", "space_group": "Pbam", "property": "optical response and colour of a metal", "method": {"name": "r²SCAN", "program": "dft", "known_error": "In our tests on 21 metals, its reflectance near 633 nm missed the measured one by 4 percentage points in the median, but by 19 to 28 in copper, TiN and AuAl₂, and in an earlier test by 38 in VN."}, "notes": ["The spectrum is that of independent particles, without local fields or spin–orbit coupling. The free electrons' damping isn't calculated, but taken as 0.1 eV. The transitions between bands are smeared by 0.1 eV, and their lifetimes, which would smooth peaks and dips, are left out.", "A reflectance is a flat surface's at normal incidence, and the colour is that of its mirror reflection in daylight. They and ε are means over polarisations. The film is free-standing and has that mean ε, and the sunlight is AM1.5G. The sphere is far smaller than the wavelength, and a value for a range is a mean over photon energy. The dip is the lowest clear local minimum from 390 to 750 nm, and its place is only rough.", "r²SCAN puts the filled d bands of Ag too high, so any transitions from them begin too low, in a true metal by some tenths of an eV.", "The lowest plasmon is taken as the first energy at which ε₁ rises through zero with an ε₂ under 2, or under 5 if that zero is sharp. The strongest peak of energy loss can lie far higher."], "structure": {"cell": {"a": 5.751, "b": 11.449, "c": 4.152}, "sites": [["Mg", "4g", 0.2201, 0.1304, 0], ["Ag", "2b", 0, 0, 0.5], ["Ag", "4g", 0.2192, 0.3838, 0], ["Ag", "4h", 0.032, 0.7453, 0.5], ["Zn", "2d", 0, 0.5, 0.5]], "relaxed_in": "r²SCAN", "starting_structure": "a calculated one from the Alexandria database"}, "values": {"unscreened_plasma_energy_of_free_electrons_eV": 8.13, "least_unscreened_plasma_energy_over_polarisations_eV": 7.95, "polarisation_of_plasmon_and_onset": "none, as they are those of the mean ε", "lowest_plasmon_eV": 7.95, "interband_onset_eV": null, "reflectance_percent": {"450 nm": 72, "550 nm": 69, "633 nm": 77, "650 nm": 80}, "permittivity_at_633_nm": {"ε1": -13, "ε2": 7.9}, "dip_in_reflectance": {"wavelength_nm": 530, "reflectance_percent": 68}, "interband_ε2": {"0.5 eV": 50, "0.75 eV": 21, "1 eV": 8.6, "1.25 eV": 4.6, "1.5 eV": 3.1, "2 eV": 7.4, "3 eV": 6.4, "5 eV": 3.0}, "plasmonic_quality_−ε1/ε2_at_633_nm": 1.7, "colour_CIELAB": {"L*": 87, "a*": 4, "b*": -1, "C*": 4}, "sunlight_absorbed_by_an_opaque_piece_percent": 15, "daylight_through_a_10_nm_film_percent": 34, "width_of_hyperbolic_range_eV": 0.0, "absorption_of_a_small_sphere_in_water_um2_per_um3": {"400 to 700 nm": 18, "700 to 1350 nm": 1.0}, "mean_interband_ε2_from_800_to_2500_nm": 14}, "ground_state": {"method": "r²SCAN", "program": "dft", "energy_above_hull_meV_per_atom": 11, "magnetic_order": "none"}, "notes_on_the_results": {"notes": ["The free electrons' plasma energy is 8.13 eV (8.0 along a, 8.0 along b and 8.5 along c). With the transitions between bands, the lowest plasmon lies at 7.95 eV, where the mean ε₁ rises through zero and ε₂, with the free electrons' part, is 1.7. By axis, the lowest plasmons are: 7.97 eV along a, 7.95 eV along b and 7.94 eV along c.", "Up to 8 eV, the mean ε₂ of the transitions between bands has a local peak of 9.9 at 2.4 eV. It is already over 1 at 0.3 eV, the lowest energy that is looked at, so no onset is given. A clear window, in which it stays under 1 just above the plasmon, is looked for only where the plasmon lies under 5 eV.", "At 633 nm, depending on the polarisation, it reflects 75% along a, 78% along b and 78% along c, a contrast of 3 points.", "Between 0.5 and 5 eV, a small sphere of it in water absorbs with its most prominent peak at 3.92 eV, where its cross-section for each volume is 156 μm² per μm³ and ε is −3.5 + 2.6i for the polarisation that absorbs most. The sphere's plasmon needs ε₁ near −3.5 and a small ε₂."]}, "run_times": {"this_property": ["r²SCAN single point with independent-particle optics (16 atoms, 216 k-points, 211 bands, k·p interpolation between the k-points): 4.5 min on 4 vCPUs (AMD EPYC)."]}}